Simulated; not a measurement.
{"formula": "AgAuSn4", "space_group": "I-4m2", "property": "electric field gradients and quadrupole couplings", "method": {"name": "r²SCAN", "program": "dft", "known_error": "These runs use's own PAW data, which differ from the ground state's."}, "notes": ["The gradients are for atoms at rest. Vzz is the tensor's principal value of largest size. A coupling is the size of eQVzz/h, for the isotope's tabulated quadrupole moment Q (Stone, IAEA, INDC(NDS)-0833, 2021). A site's number counts its element's sites in the structure's order.", "Spin–orbit coupling is left out, which can move the gradients at and beside Au and Sn. In our tests it moved some heavy elements' by next to nothing, and Bi's in Bi₂Se₃ by over half.", "The remaining notes are on the crystal's structure and ground state.", "r²SCAN puts grey tin, the reference for Sn, about 0.1 eV per atom too far below white tin, the metal (against the real difference in Mehl et al., arXiv:2010.07168). So a metal's formation energy can be about 0.1 eV too high for each Sn atom, as our fit to measured intermetallics also finds, with a wide scatter. That changes its energy above the hull only where elemental Sn is a competing phase."], "caution": "Some of these results are doubtful; see the notes after them.", "structure": {"cell": {"a": 5.713, "c": 8.906}, "sites": [["Ag", "2a", 0, 0, 0], ["Au", "2c", 0, 0.5, 0.25], ["Sn", "4e", 0, 0, 0.3157], ["Sn", "4f", 0, 0.5, 0.5634]], "relaxed_in": "r²SCAN", "starting_structure": "a calculated one from the Alexandria database"}, "values": {"sites": {"Ag": {"Vzz_1e21_V_per_m2": -1.88, "asymmetry": 0.0}, "Au": {"Vzz_1e21_V_per_m2": -7.37, "asymmetry": 0.0, "Vzz_axis": "along c (towards a neighbouring Sn)", "isotope": "197Au", "quadrupole_coupling_size_MHz": 97.5, "highest_NQR_line_MHz": 48.7}, "Sn1": {"Vzz_1e21_V_per_m2": 6.28, "asymmetry": 0.18}, "Sn2": {"Vzz_1e21_V_per_m2": 2.82, "asymmetry": 0.65}}}, "ground_state": {"method": "r²SCAN", "program": "dft", "energy_above_hull_meV_per_atom": 152, "magnetic_order": "none"}, "notes_on_the_results": {"notes": ["By Löwdin's projections in the DFT code, Au's d orbitals hold 9.63 electrons, and dxy + dx²−y² − (dxz + dyz)/2 − dz² is +0.05, with z along the axis of Vzz. These counts move charge from anions to cations, so they compare only between sites with like neighbours, and to about 0.03 electron. A positive imbalance makes Vzz more positive, but uneven p orbitals, which aren't counted, often outweigh it.", "The gradient at Au is less sure than the known error says. Those of linear gold(I) were 11 to 38% too small, and those of square-planar gold(III) up to 1.9 mm/s off, most of all where the measured one is near zero.", "At Ag, Sn1 and Sn2, a coarser mesh of k-points may change the gradient by up to a quarter, or by 0.04 × 10²¹ V/m² where it is small."]}, "run_times": {"this_property": ["r²SCAN single point with electric field gradients (6 atoms, 2,800 k-points): 97 s on 4 vCPUs (Intel Xeon).", "r²SCAN single point with electric field gradients on a coarser k-mesh as a check (6 atoms, 11×11×11 k-mesh): 34 s on 4 vCPUs (Intel Xeon).", "r²SCAN single point (6 atoms, 600 k-points): 17 s on 4 vCPUs (AMD EPYC).", "Together these used 9.9 vCPU-minutes."]}}